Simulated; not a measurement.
{"formula": "MgSnBi2", "space_group": "I-42d", "property": "band gap", "method": {"name": "HSE06, without phonons or spin–orbit coupling, but for the values that name the coupling", "program": "dft", "known_error": "In our tests HSE06 closed several narrow gaps, of up to 0.3 eV, and an optical one of 0.75 eV. A zero can also be false where the real crystal has a lower symmetry."}, "caution": "The crystal's structure or ground state is in some doubt; see the notes after the results.", "values": {"band_gap_eV": 0.0, "band_gap_with_spin_orbit_eV": 0.0}, "structure": {"cell": {"a": 6.699, "c": 13.232}, "sites": [["Mg", "4a", 0, 0, 0], ["Sn", "4b", 0, 0, 0.5], ["Bi", "8d", 0.2453, 0.25, 0.125]], "relaxed_in": "r²SCAN+rVV10", "starting_structure": "a calculated one from the Alexandria database"}, "ground_state": {"method": "r²SCAN+rVV10", "program": "dft", "energy_above_hull_meV_per_atom": 99, "band_gap_eV": 0.0, "band_gap_with_spin_orbit_eV": 0.0, "magnetic_order": "none"}, "notes_on_the_results": {"notes": ["The bands touch, cross or nearly do, so any gap is under 0.05 eV.", "The band edges aren't followed once the gap has closed, so how far the bands overlap or have crossed is unknown.", "When HSE06 is made self-consistent with spin–orbit coupling, any gap is still under 0.05 eV.", "The remaining notes are on the crystal's structure and ground state.", "The ground state's bands, in r²SCAN+rVV10, touch or overlap only slightly, and that functional can close a real gap.", "Spin–orbit coupling takes the ground state's density of states at the Fermi level from 0.00 to 0.03 per eV per atom."]}, "run_times": {"this_property": ["HSE06 single point with band energies (8 atoms, 75 k-points, bands at 5 k-points): 64 s on 16 vCPUs (Intel Xeon).", "HSE06+SOC single point with band energies (8 atoms, 75 k-points, bands at 2 k-points): 5.9 min on 32 vCPUs (AMD EPYC).", "Together these used 3.4 vCPU-hours."]}}